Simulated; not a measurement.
{"formula": "VAu3Al", "space_group": "P-1", "property": "electric field gradients and quadrupole couplings", "method": {"name": "r²SCAN", "program": "dft", "known_error": "These runs use the DFT code's usual PAW data, as the ground state did."}, "notes": ["The gradients are for atoms at rest. Vzz is the tensor's principal value of largest size. A coupling is the size of eQVzz/h, for the isotope's tabulated quadrupole moment Q (Stone, IAEA, INDC(NDS)-0833, 2021). A site's number counts its element's sites in the structure's order.", "Spin–orbit coupling is left out, which can move the gradients at and beside Au. In our tests it moved some heavy elements' by next to nothing, and Bi's in Bi₂Se₃ by over half.", "The gradients are those of the magnetic state, whose order, uneven filling of the orbitals or slight distortion can give a site a gradient or an asymmetry that the structure's symmetry forbids. Where it makes a site's atoms differ, the largest is given. An NQR line leaves out the hyperfine field of that order, which would split it.", "The remaining notes are on the crystal's structure and ground state.", "The crystal's structure is within 0.1 Å of space group C2/m.", "r²SCAN can give a metal moments that are too large, or that the real one lacks, and can choose the wrong order."], "caution": "Some of these results are doubtful; see the notes after them.", "values": {"sites": {"V": {"Vzz_1e21_V_per_m2": -1.08, "asymmetry": 0.2, "isotope": "51V", "quadrupole_coupling_size_MHz": 1.36, "highest_NQR_line_MHz": 0.29}, "Au1": {"Vzz_1e21_V_per_m2": -9.96, "asymmetry": 0.08, "Vzz_axis": "towards a neighbouring Au", "isotope": "197Au", "quadrupole_coupling_size_MHz": 132, "highest_NQR_line_MHz": 65.9}, "Au2": {"Vzz_1e21_V_per_m2": -10.0, "asymmetry": 0.44, "Vzz_axis": "along its bonds to Al and Au", "isotope": "197Au", "quadrupole_coupling_size_MHz": 132, "highest_NQR_line_MHz": 68.3}, "Au3": {"Vzz_1e21_V_per_m2": 15.2, "asymmetry": 0.12, "Vzz_axis": "along a", "isotope": "197Au", "quadrupole_coupling_size_MHz": 202, "highest_NQR_line_MHz": 101}, "Al": {"Vzz_1e21_V_per_m2": 0.27, "asymmetry": 0.32, "isotope": "27Al", "quadrupole_coupling_size_MHz": 0.942, "highest_NQR_line_MHz": 0.277}}}, "structure": {"cell": {"a": 3.154, "b": 7.067, "c": 7.672, "alpha": 103.25, "beta": 101.85, "gamma": 90.09}, "sites": [["V", "2i", 0.0909, 0.045, 0.1788], ["Au", "2i", 0.305, 0.148, 0.6134], ["Au", "2i", 0.3065, 0.6584, 0.6123], ["Au", "2i", 0.4972, 0.7143, 0.9993], ["Al", "2i", 0.1124, 0.5569, 0.2245]], "relaxed_in": "r²SCAN", "starting_structure": "a calculated one from the Alexandria database"}, "ground_state": {"method": "r²SCAN", "program": "dft", "energy_above_hull_meV_per_atom": 16, "magnetic_order": "antiferromagnetic"}, "notes_on_the_results": {"notes": ["By Löwdin's projections in the DFT code, Au1's d orbitals hold 9.66 electrons, and dxy + dx²−y² − (dxz + dyz)/2 − dz² is +0.01, with z along the axis of Vzz; Au2's d orbitals hold 9.65 electrons, and dxy + dx²−y² − (dxz + dyz)/2 − dz² is +0.03, with z along the axis of Vzz; Au3's d orbitals hold 9.60 electrons, and dxy + dx²−y² − (dxz + dyz)/2 − dz² is −0.02, with z along the axis of Vzz. These counts move charge from anions to cations, so they compare only between sites with like neighbours, and to about 0.03 electron. A positive imbalance makes Vzz more positive, but uneven p orbitals, which aren't counted, often outweigh it.", "The gradient at Au1, Au2 and Au3 is less sure than the known error says. Those of linear gold(I) were 11 to 38% too small, and those of square-planar gold(III) up to 1.9 mm/s off, most of all where the measured one is near zero.", "At V and Al, a coarser mesh of k-points may change the gradient by up to a quarter, or by 0.04 × 10²¹ V/m² where it is small.", "The remaining notes are on the crystal's structure and ground state.", "The crystal's relaxation began in space group P2_1/m with 10 atoms in the primitive cell, and didn't keep that symmetry."]}, "run_times": {"this_property": ["r²SCAN single point with electric field gradients (20 atoms, 630 k-points, spin-polarised): 6.5 min on 60 vCPUs (Intel Xeon).", "r²SCAN single point with electric field gradients on a coarser k-mesh as a check (20 atoms, 324 k-points, spin-polarised): 5.1 min on 16 vCPUs (Intel Xeon).", "r²SCAN single point (20 atoms, 324 k-points, spin-polarised): 3.1 min on 16 vCPUs (AMD EPYC).", "Together these used 8.7 vCPU-hours."]}}